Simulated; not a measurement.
{"formula": "Mo8Cr", "space_group": "I4/mmm", "property": "electric field gradients and quadrupole couplings", "method": {"name": "r²SCAN", "program": "dft", "known_error": "In our tests on 74 crystals, none a known magnet or with a U, 83 quadrupole couplings lay typically 10% from the measured ones, but small ones can be far off, and in four salts with nearly degenerate d orbitals Fe's Mössbauer splittings were mostly 1.6 to 3 times too large."}, "notes": ["The gradients are for atoms at rest. Vzz is the tensor's principal value of largest size. A coupling is the size of eQVzz/h, for the isotope's tabulated quadrupole moment Q (Stone, IAEA, INDC(NDS)-0833, 2021). A site's number counts its element's sites in the structure's order.", "The gradients are those of the magnetic state, whose order, uneven filling of the orbitals or slight distortion can give a site a gradient or an asymmetry that the structure's symmetry forbids. Where it makes a site's atoms differ, the largest is given. An NQR line leaves out the hyperfine field of that order, which would split it.", "The remaining notes are on the crystal's structure and ground state.", "r²SCAN puts the magnetic metals Cr, Fe and Co too low in energy beside many of their compounds, so one that has been made can seem unstable, most of all where that element is among its competing phases.", "r²SCAN can give a metal moments that are too large, or that the real one lacks, and can choose the wrong order."], "caution": "Some of these results are doubtful; see the notes after them.", "values": {"sites": {"Mo1": {"Vzz_1e21_V_per_m2": null}, "Mo2": {"Vzz_1e21_V_per_m2": 0.68, "asymmetry": 0.12, "isotope": "95Mo", "quadrupole_coupling_size_MHz": 0.362, "highest_NQR_line_MHz": 0.108}, "Cr": {"Vzz_1e21_V_per_m2": 1.16, "asymmetry": 0.0, "Vzz_axis": "along c", "isotope": "53Cr", "quadrupole_coupling_size_MHz": 4.2, "highest_NQR_line_MHz": 2.1}}}, "structure": {"cell": {"a": 9.375, "c": 3.129}, "sites": [["Mo", "8h", 0.3348, 0.3348, 0], ["Mo", "8i", 0.3311, 0, 0], ["Cr", "2a", 0, 0, 0]], "relaxed_in": "r²SCAN", "starting_structure": "a calculated one from the Alexandria database"}, "ground_state": {"method": "r²SCAN", "program": "dft", "energy_above_hull_meV_per_atom": 63, "magnetic_order": "antiferromagnetic"}, "notes_on_the_results": {"notes": ["In 10²¹ V/m², Vzz comes out as −0.14 (asymmetry 0.07) at Mo1. That isn't given as a value, since it changes much with the k-points.", "At Cr, a coarser mesh of k-points changes the gradient by 5%.", "By Löwdin's projections, Cr's d orbitals hold 5.08 electrons, and dxy + dx²−y² − (dxz + dyz)/2 − dz² is +0.04, with z along the axis of Vzz. These counts move charge from anions to cations, so they compare only between sites with like neighbours, and to about 0.03 electron. A positive imbalance makes Vzz more positive, but uneven p orbitals, which aren't counted, often outweigh it.", "At Mo2, a coarser mesh of k-points may change the gradient by up to a quarter, or by 0.04 × 10²¹ V/m² where it is small."]}, "run_times": {"this_property": ["r²SCAN single point with electric field gradients, 2 runs (18 atoms, spin-polarised): 40 s (324 k-points) and 65 s (650 k-points) on 16 vCPUs (AMD EPYC).", "r²SCAN single point (18 atoms, 324 k-points, spin-polarised): 44 s on 16 vCPUs (AMD EPYC).", "Together these used 40 vCPU-minutes."]}}